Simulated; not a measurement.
{"series": "The ions of MCl5(SMe2), in the gas", "what_changes": "the central atom, M", "about": "These values are gathered from the members' own records, and the series may have further members that aren't given here. A pair of members is compared in the methods that have both. The methods disagree on it if two put it in opposite orders, each by more than any stated margin, and it's otherwise too close to tell if one is within that margin. Signs are counted likewise. A percentage is null where the mean size is within the margin. Agreement between methods doesn't show that they're right.", "quantities": [{"quantity": "the vertical ionisation energy, in eV", "methods_and_checks": ["Single points in PySCF, in a triple-zeta basis with diffuse functions (quadruple zeta for CCSD(T)), on ωB97X-D3(BJ) structures, with a shared spin–orbit shift and, unless the value is vertical, zero-point energy. A member may never have been made. The check that follows covers only the members that are marked as within it. On 24 measured vertical ionisation energies of transition metals' compounds (d⁰ and d¹⁰ halides and oxides, metallocenes and two carbonyls), ωB97M-V is off by a mean of 0.22 eV (2.3%), which passes the limit of 5% that was set beforehand, as do its trends."], "members": [{"member": "NbCl5(SMe2)", "ωB97M-V": 9.92, "PBE0-D3(BJ)": 9.67, "r²SCAN-D4": 9.44, "B2GP-PLYP-D3(BJ)": 9.85}, {"member": "TaCl5(SMe2)", "ωB97M-V": 10.06, "PBE0-D3(BJ)": 9.78, "r²SCAN-D4": 9.51, "B2GP-PLYP-D3(BJ)": 10.0}, {"member": "MoCl5(SMe2)", "note": "ωB97M-V lies 0.38 eV outside the other functionals' range for this value, so the main value is unsure. In smaller compounds of transition metals where it did so, CCSD(T) usually lay towards the others.", "ωB97M-V": 8.98, "PBE0-D3(BJ)": 8.6, "r²SCAN-D4": 8.22, "B2GP-PLYP-D3(BJ)": 8.18}, {"member": "WCl5(SMe2)", "note": "ωB97M-V lies 0.35 eV outside the other functionals' range for this value, so the main value is unsure. In smaller compounds of transition metals where it did so, CCSD(T) usually lay towards the others.", "ωB97M-V": 8.41, "PBE0-D3(BJ)": 8.06, "r²SCAN-D4": 7.78, "B2GP-PLYP-D3(BJ)": 7.85}], "agreement": {"margin": 0.05, "all methods": {"on_each_member's_sign": {"agree": 4, "disagree": 0}, "on_each_pair's_order": {"agree": 6, "disagree": 0}}, "PBE0-D3(BJ) against ωB97M-V": {"on_each_member's_sign": {"agree": 4, "disagree": 0}, "on_each_pair's_order": {"agree": 6, "disagree": 0}, "mean_difference": -0.315, "mean_absolute_difference_as_percent_of_the_mean_size": 3.4, "mean_absolute_difference_in_changes_between_members_as_percent_of_their_mean_size": 7.8}, "r²SCAN-D4 against ωB97M-V": {"on_each_member's_sign": {"agree": 4, "disagree": 0}, "on_each_pair's_order": {"agree": 6, "disagree": 0}, "mean_difference": -0.605, "mean_absolute_difference_as_percent_of_the_mean_size": 6.5, "mean_absolute_difference_in_changes_between_members_as_percent_of_their_mean_size": 15.6}, "B2GP-PLYP-D3(BJ) against ωB97M-V": {"on_each_member's_sign": {"agree": 4, "disagree": 0}, "on_each_pair's_order": {"agree": 6, "disagree": 0}, "mean_difference": -0.373, "mean_absolute_difference_as_percent_of_the_mean_size": 4.0, "mean_absolute_difference_in_changes_between_members_as_percent_of_their_mean_size": 46.0}}}, {"quantity": "the adiabatic ionisation energy, in eV", "methods_and_checks": ["Single points in PySCF, in a triple-zeta basis with diffuse functions (quadruple zeta for CCSD(T)), on ωB97X-D3(BJ) structures, with a shared spin–orbit shift and, unless the value is vertical, zero-point energy. A member may never have been made. Each ion has the lowest form that any start reached. Other isomers weren't searched for, and may lie lower. The check that follows covers only the members that are marked as within it. On 23 measured adiabatic ionisation energies of transition metals' compounds (small oxides, carbonyls, Cp compounds and three monofluorides), ωB97M-V is off by a mean of 0.22 eV (2.9%), which passes the limit of 5% that was set beforehand, as do its trends."], "members": [{"member": "NbCl5(SMe2)", "note": "NbCl5(SMe2)⁺ has 1 stretched or broken Nb–S bond (4.03 Å). Without the long bond, its pieces are NbCl5 (Hirshfeld charge +0.32) and C2H6S (Hirshfeld charge +0.68). They share the spin, and are closest at Cl and S (2.70 Å). DFT tends to favour such a sharing of the charge falsely. So this value isn't comparable with an intact ion's.", "ωB97M-V": 8.83, "PBE0-D3(BJ)": 8.66, "r²SCAN-D4": 8.54, "B2GP-PLYP-D3(BJ)": 8.88}, {"member": "TaCl5(SMe2)", "note": "TaCl5(SMe2)⁺ has 1 stretched or broken Ta–S bond (4.02 Å). Without the long bond, its pieces are TaCl5 (Hirshfeld charge +0.30) and C2H6S (Hirshfeld charge +0.70). They share the spin, and are closest at Cl and S (2.72 Å). DFT tends to favour such a sharing of the charge falsely. So this value isn't comparable with an intact ion's.", "ωB97M-V": 8.95, "PBE0-D3(BJ)": 8.76, "r²SCAN-D4": 8.64, "B2GP-PLYP-D3(BJ)": 8.99}, {"member": "MoCl5(SMe2)", "note": "ωB97M-V lies 0.34 eV outside the other functionals' range for this value, so the main value is unsure. In smaller compounds of transition metals where it did so, CCSD(T) usually lay towards the others. The triplet of MoCl5(SMe2)⁺ lies too close to its singlet to be sure of its spin.", "ωB97M-V": 8.82, "PBE0-D3(BJ)": 8.48, "r²SCAN-D4": 8.2, "B2GP-PLYP-D3(BJ)": 8.15}, {"member": "WCl5(SMe2)", "note": "ωB97M-V lies 0.32 eV outside the other functionals' range for this value, so the main value is unsure. In smaller compounds of transition metals where it did so, CCSD(T) usually lay towards the others.", "ωB97M-V": 8.19, "PBE0-D3(BJ)": 7.88, "r²SCAN-D4": 7.66, "B2GP-PLYP-D3(BJ)": 7.73}], "agreement": {"margin": 0.05, "all methods": {"on_each_member's_sign": {"agree": 4, "disagree": 0}, "on_each_pair's_order": {"agree": 5, "disagree": 0, "too_close_to_tell": 1}}, "PBE0-D3(BJ) against ωB97M-V": {"on_each_member's_sign": {"agree": 4, "disagree": 0}, "on_each_pair's_order": {"agree": 5, "disagree": 0, "too_close_to_tell": 1}, "mean_difference": -0.252, "mean_absolute_difference_as_percent_of_the_mean_size": 2.9, "mean_absolute_difference_in_changes_between_members_as_percent_of_their_mean_size": 27.5}, "r²SCAN-D4 against ωB97M-V": {"on_each_member's_sign": {"agree": 4, "disagree": 0}, "on_each_pair's_order": {"agree": 5, "disagree": 0, "too_close_to_tell": 1}, "mean_difference": -0.438, "mean_absolute_difference_as_percent_of_the_mean_size": 5.0, "mean_absolute_difference_in_changes_between_members_as_percent_of_their_mean_size": 52.8}, "B2GP-PLYP-D3(BJ) against ωB97M-V": {"on_each_member's_sign": {"agree": 4, "disagree": 0}, "on_each_pair's_order": {"agree": 5, "disagree": 0, "too_close_to_tell": 1}, "mean_difference": -0.26, "mean_absolute_difference_as_percent_of_the_mean_size": 3.5, "mean_absolute_difference_in_changes_between_members_as_percent_of_their_mean_size": 116.2}}}, {"quantity": "the adiabatic electron affinity, in eV", "methods_and_checks": ["Single points in PySCF, in a triple-zeta basis with diffuse functions (quadruple zeta for CCSD(T)), on ωB97X-D3(BJ) structures, with a shared spin–orbit shift and, unless the value is vertical, zero-point energy. A member may never have been made. Each ion has the lowest form that any start reached. Other isomers weren't searched for, and may lie lower. The check that follows covers only the members that are marked as within it. On 36 measured adiabatic electron affinities of transition metals' compounds (mostly oxides and carbonyls, with only two halides), ωB97M-V is off by a mean of 0.20 eV (9.8%), which passes the limit of 12% that was set beforehand, as do its trends."], "members": [{"member": "NbCl5(SMe2)", "ωB97M-V": 3.18, "PBE0-D3(BJ)": 2.89, "r²SCAN-D4": 2.71, "B2GP-PLYP-D3(BJ)": 2.8}, {"member": "TaCl5(SMe2)", "ωB97M-V": 2.51, "PBE0-D3(BJ)": 2.27, "r²SCAN-D4": 2.15, "B2GP-PLYP-D3(BJ)": 2.22}, {"member": "MoCl5(SMe2)", "note": "ωB97M-V lies 0.34 eV outside the other functionals' range for this value, so the main value is unsure. In smaller compounds of transition metals where it did so, CCSD(T) usually lay towards the others.", "ωB97M-V": 4.13, "PBE0-D3(BJ)": 3.79, "r²SCAN-D4": 3.58, "B2GP-PLYP-D3(BJ)": 3.67}, {"member": "WCl5(SMe2)", "note": "ωB97M-V lies 0.30 eV outside the other functionals' range for this value, so the main value is unsure. In smaller compounds of transition metals where it did so, CCSD(T) usually lay towards the others.", "ωB97M-V": 3.43, "PBE0-D3(BJ)": 3.13, "r²SCAN-D4": 2.98, "B2GP-PLYP-D3(BJ)": 3.08}], "agreement": {"margin": 0.05, "all methods": {"on_each_member's_sign": {"agree": 4, "disagree": 0}, "on_each_pair's_order": {"agree": 6, "disagree": 0}}, "PBE0-D3(BJ) against ωB97M-V": {"on_each_member's_sign": {"agree": 4, "disagree": 0}, "on_each_pair's_order": {"agree": 6, "disagree": 0}, "mean_difference": -0.292, "mean_absolute_difference_as_percent_of_the_mean_size": 8.8, "mean_absolute_difference_in_changes_between_members_as_percent_of_their_mean_size": 6.1}, "r²SCAN-D4 against ωB97M-V": {"on_each_member's_sign": {"agree": 4, "disagree": 0}, "on_each_pair's_order": {"agree": 6, "disagree": 0}, "mean_difference": -0.458, "mean_absolute_difference_as_percent_of_the_mean_size": 13.8, "mean_absolute_difference_in_changes_between_members_as_percent_of_their_mean_size": 11.5}, "B2GP-PLYP-D3(BJ) against ωB97M-V": {"on_each_member's_sign": {"agree": 4, "disagree": 0}, "on_each_pair's_order": {"agree": 6, "disagree": 0}, "mean_difference": -0.37, "mean_absolute_difference_as_percent_of_the_mean_size": 11.2, "mean_absolute_difference_in_changes_between_members_as_percent_of_their_mean_size": 10.6}}}, {"quantity": "the peak of the total cross section for ionisation by electrons, in Å²", "methods_and_checks": ["The binary-encounter-Bethe (BEB) model, on PySCF's Hartree–Fock orbitals with its threshold moved to DFT's ionisation energy, or on G₀W₀'s levels from ωB97X-D3(BJ). Both have core potentials beyond Ne. On 1 measured peak cross section of a transition metal's compound, BEB on Hartree–Fock's levels is off by 0.30 Å² (2.0%), but that is too few to judge."], "members": [{"member": "NbCl5(SMe2)", "BEB on Hartree–Fock's levels": 27.5, "BEB on G₀W₀'s levels": 32.4}, {"member": "TaCl5(SMe2)", "BEB on Hartree–Fock's levels": 27.4, "BEB on G₀W₀'s levels": 32.0}, {"member": "MoCl5(SMe2)", "BEB on Hartree–Fock's levels": 27.7, "BEB on G₀W₀'s levels": 33.1}, {"member": "WCl5(SMe2)", "BEB on Hartree–Fock's levels": 27.8, "BEB on G₀W₀'s levels": 33.0}], "agreement": {"BEB on G₀W₀'s levels against BEB on Hartree–Fock's levels": {"on_each_member's_sign": {"agree": 4, "disagree": 0}, "on_each_pair's_order": {"agree": 5, "disagree": 1}, "mean_difference": 5.03, "mean_absolute_difference_as_percent_of_the_mean_size": 18.2, "mean_absolute_difference_in_changes_between_members_as_percent_of_their_mean_size": 192.9}}}, {"quantity": "the mean static electronic polarisability, in Å³", "methods_and_checks": ["ωB97M-V without its VV10 term, in PySCF, with all electrons in x2c-TZVPPall and diffuse functions. The polarisability is the electronic part alone, from the dipole in small static fields. The check that follows covers only the members that are marked as within it. On 16 measured polarisabilities (of hydrides, halides, three metallocenes and OsO4), ωB97M-V is off by a mean of 0.31 Å³ (3.6%), which passes the limit of 6% that was set beforehand, as do its trends."], "members": [{"member": "NbCl5(SMe2)", "ωB97M-V": 25.1}, {"member": "TaCl5(SMe2)", "ωB97M-V": 24.4}, {"member": "MoCl5(SMe2)", "ωB97M-V": 25.8}, {"member": "WCl5(SMe2)", "ωB97M-V": 25.0}]}]}